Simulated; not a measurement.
{"formula": "TlBr", "space_group": "Pm-3m", "property": "an insulator's quasiparticle gap, as photoemission measures it", "method": {"name": "a repeat of G₀W₀, starting from the crystal as relaxed in r²SCAN+rVV10", "program": "VASP 6.6.1", "settings": {"start": "r²SCAN"}, "as_run": ["G₀W₀ was repeated only on a coarser k-mesh and with the smaller bases, with no estimate of the repeat's own error. The corrections for finer meshes and for the largest basis are our DFT code's in both results, and are unchecked."], "by_quantity": ["band gap, least direct gap: G₀W₀ from r²SCAN"], "the_first_calculation_in_general": "One step of many-body perturbation theory corrects a starting functional's band edges for screened exchange and correlation. Excitons, phonons and spin–orbit coupling, which usually lower absorption edges, are left out. Started from r²SCAN it averaged 0.1 eV above 24 simple solids' measured gaps, and started from HSE06 0.3, scattering by 0.2. From r²SCAN, shallow filled d levels left gaps too narrow, by 1.4 eV in CuCl and 0.5 in ZnO, probably partly because our basis is incomplete. Our DFT code calculates the quasiparticle levels. Our own scripts extrapolate them in plane waves and k-points, interpolate the corrections onto the crystal's denser bands, and for heavy atoms may estimate spin–orbit coupling from its effect in r²SCAN."}, "notes": ["VASP repeated G₀W₀ from r²SCAN on the ground state's structure, with its own PAW files, on 128 k-points. VASP also repeated the runs that extrapolate the basis, up to a cutoff of 400 eV in the screening, on a coarse mesh. The corrections for finer meshes and higher cutoffs are our DFT code's."], "caution": "Some of these results are doubtful; see the notes after them.", "values": {"band_gap_by_G₀W₀_from_r²SCAN_in_eV": 3.28, "least_direct_gap_by_G₀W₀_from_r²SCAN_in_eV": 3.28, "excess_of_the_least_direct_gap_over_the_band_gap_by_G₀W₀_from_r²SCAN_in_eV": 0}, "structure": {"cell": {"a": 3.946}, "sites": [["Tl", "1a", 0, 0, 0], ["Br", "1b", 0.5, 0.5, 0.5]], "relaxed_in": "r²SCAN+rVV10", "starting_structure": "a measured one from the Crystallography Open Database"}, "notes_on_the_results": {"notes": ["Band gap by G₀W₀: 3.28 eV with VASP's runs in place of those of our DFT code, against 3.27 from our DFT code alone.", "G₀W₀ was repeated only on a coarser k-mesh and with the smaller bases, with no estimate of the repeat's own error. The corrections for finer meshes and for the largest basis are our DFT code's in both results, and are unchecked."]}, "run_times": {"this_calculation": ["VASP, G₀W₀@r²SCAN quasiparticle energies with their ground state, 4 runs (2 atoms): from 35 s (2×2×2 k-mesh, 160 bands, 100 eV screening cutoff) to 6.1 min (2×2×2 k-mesh, 1,136 bands, 400 eV screening cutoff) on 16 vCPUs (AMD EPYC), summing to 11 min."]}}